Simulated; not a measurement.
{"formula": "NiSb2O4", "space_group": "P4_2/mbc", "property": "altermagnetism and spin splitting", "method": {"name": "r²SCAN+U (U = 2.4 eV on Ni)", "program": "dft", "known_error": "Its classing of a given order agreed with a second analysis for all 137 antiferromagnets in our tests, and r²SCAN overstated the largest splitting by 40% in the one metal that we set against photoemission (Yang et al., arXiv:2405.12575)."}, "notes": ["A mean splitting is over a k-mesh with points where symmetry allows no splitting, which in our tests made it typically 5% too low, and can hide most of a small one.", "The remaining notes are on the crystal's structure and ground state.", "In our tests on oxides of divalent Mn or Ni, the gap in r²SCAN with a U was mostly too narrow, by up to 1.8 eV.", "r²SCAN+U can choose the wrong magnetic order, or give one to a crystal that really has none."], "structure": {"cell": {"a": 8.436, "c": 5.948}, "sites": [["Ni", "4d", 0, 0.5, 0.25], ["Sb", "8h", 0.1645, 0.1725, 0], ["O", "8g", 0.1767, 0.6767, 0.25], ["O", "8h", 0.1367, 0.4011, 0]], "relaxed_in": "r²SCAN+U (U = 2.4 eV on Ni)", "starting_structure": "a measured one from the Crystallography Open Database"}, "values": {"is_altermagnet": true, "largest_spin_moment_within_a_sphere_μB": 1.7, "wave_type": "d", "mean_splitting_in_the_top_1_eV_of_filled_states_eV": 0.031, "mean_splitting_in_the_bottom_1_eV_of_empty_states_eV": 0.012, "largest_splitting_in_those_filled_states_eV": 0.226, "is_clearly_below_other_sorts_of_order": true, "best_other_order_less_best_altermagnet_meV_per_magnetic_atom": 3.1}, "ground_state": {"method": "r²SCAN+U", "program": "dft", "energy_above_hull_meV_per_atom": 0, "magnetic_order": "antiferromagnetic"}, "notes_on_the_results": {"notes": ["In the calculated order, spins are parallel out to 5.95 Å, and opposed in all of the Ni–Ni pairs at 5.97 Å and in all at 6.67 Å. The real crystal's pattern can be another.", "It is an altermagnet, of d-wave type. No translation or inversion takes one spin's atoms to the other's, but a fourfold screw rotation does. So the two spins' bands are split, with a sign that changes across two surfaces through Γ. Of the orders that were searched, the best that isn't an altermagnet lies 3.1 meV per Ni higher. That compares the best order of each sort on the structure and k-points of the search's rougher runs, and so leaves out what each gains by relaxing. An order that alternates from cell to cell is no altermagnet. For each of the 5 distinct ways to double the cell, the one that is most like this order was also run, with no atom moved from this order's own relaxed structure. The lowest of those, which alternates across the (100) planes, lies 3.1 meV per Ni higher. The energy that is given for the best other order counts the lowest of the doubled cells too.", "The splittings leave out spin–orbit coupling, and are between each band and the same band of the other spin at its k-point. The largest splitting found in the top 1 eV of the filled states is 0.23 eV, between −1.19 and −0.96 eV from the valence top, at a point near k = (0.2, 0.2, 0.29). Bands are paired in order of energy, which understates a splitting where they cross. Here k is in the reciprocal axes of the conventional cell."]}, "run_times": {"this_property": ["r²SCAN+U single point, 6 runs (spin-polarised): from 18 s (28 atoms, 64 k-points) to 70 s (56 atoms, 32 k-points) on 16 vCPUs (AMD EPYC), summing to 4.6 min."]}}